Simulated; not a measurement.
{"formula": "Ca3CoMnO6", "space_group": "C2/c", "property": "relaxed structure and formation energy", "method": {"name": "r²SCAN+U (U = 2.3 eV on Co and 1.7 eV on Mn)", "program": "dft", "known_error": "On oxides and halides with a U in our tests, it missed measured formation enthalpies by 0.03 eV per atom and volumes by 1% on average. Its competing phases and elements may have used any of our builds. Put on one zero, their energies agreed within 0.13 meV per atom in nine of ten, but about one magnetic run in fifty ended in another state."}, "notes": ["The hull is built from a list of measured and predicted phases of these elements, in the same method. Most of those were relaxed by a learned potential and then loosely by DFT, which in a few left the potential's cell as it was.", "The energies of the metals with a U, and of O₂, F₂ and Cl₂, each have a shift that is fitted to measured formation enthalpies.", "A label such as Ca1 counts that element's sites, in the structure's order.", "The formation energy is relative to fcc Ca, Co's fitted energy, Mn's fitted energy and O₂'s fitted energy.", "In our tests on oxides, the gap in r²SCAN with a U missed measured ones by 0.5 eV on average, and was about as often too wide as too narrow.", "r²SCAN+U can choose the wrong magnetic order, or give one to a crystal that really has none.", "With a U, an order of the d orbitals can distort a crystal far more than it really does."], "caution": "Some of these results are doubtful; see the notes after them.", "structure": {"cell": {"a": 8.809, "b": 9.118, "c": 6.32, "beta": 92.64}, "sites": [["Ca", "4e", 0, 0.1107, 0.25], ["Ca", "8f", 0.1829, 0.43, 0.3877], ["Co", "4e", 0, 0.7454, 0.25], ["Mn", "4c", 0.25, 0.25, 0], ["O", "8f", 0.0644, 0.3508, 0.0434], ["O", "8f", 0.1309, 0.0845, 0.9156], ["O", "8f", 0.2333, 0.3142, 0.7137]], "relaxed_in": "r²SCAN+U (U = 2.3 eV on Co and 1.7 eV on Mn)", "before_relaxation": {"source": "a measured one from the Crystallography Open Database", "space_group": "R-3c", "cell": {"a": 9.131, "c": 10.582}, "sites": [["Ca", "18e", 0.3621, 0, 0.25], ["Co", "6a", 0, 0, 0.25], ["Mn", "6b", 0, 0, 0], ["O", "36f", 0.0247, 0.1779, 0.392]]}}, "values": {"formation_energy_eV_per_atom": -2.625, "energy_above_hull_meV_per_atom": 0, "band_gap_eV": 2.52, "gap_is_direct": false, "least_direct_gap_eV": 2.6, "density_g_per_cm3": 4.32, "volume_Å3_per_atom": 11.52, "magnetic_order": "ferrimagnetic", "kind_of_order_is_decided_in_this_method": true, "net_moment_μB_per_formula_unit": 0.0, "dimensions_of_bonding": 3, "is_polar": false, "nearest_neighbours_Å": {"Mn–O": 1.9, "Co–O": 2.11, "Ca–O": 2.34}, "neighbours": {"Ca1 and Ca2": "8 O at 2.34 to 2.62 Å", "Co": "6 O (2 at 2.11, 2 at 2.15 and 2 at 2.17 Å) [distorted CoO₆ trigonal prism]", "Mn": "6 O (4 at 1.90 and 2 at 1.91 Å) [MnO₆ octahedron]", "O1, O2 and O3": "1 Mn at 1.90 to 1.91 Å, 1 Co at 2.11 to 2.17 Å and 4 Ca at 2.34 to 2.62 Å"}, "shortest_distances_of_other_pairs_Å": {"Co–Mn": 2.65, "Ca–Mn": 3.03, "Ca–Co": 3.28, "Ca–Ca": 3.39}, "lowest_mixture_of_other_formulas": [{"formula": "Ca2MnO4", "space_group": "I4_1/acd", "share_of_atoms": 0.636, "formation_energy_eV_per_atom": -2.784, "structure_is_from": "the Materials Project"}, {"formula": "CaO", "space_group": "Fm-3m", "share_of_atoms": 0.182, "formation_energy_eV_per_atom": -3.293, "structure_is_from": "the Materials Project"}, {"formula": "CoO", "space_group": "P6_3mc", "share_of_atoms": 0.182, "formation_energy_eV_per_atom": -1.233, "structure_is_from": "the Materials Project"}], "energy_above_that_mixture_meV_per_atom": -31}, "measured": ["Measured at an unlisted temperature, in space group R-3c: a = 9.131 Å and c = 10.582 Å (Zubkov et al., Journal of Solid State Chemistry 160, 293, 2001; COD 1527049). The relaxed volume is 0.5% smaller. The relaxed crystal is less symmetric than the measured one: its cell's shape differs by strains of up to 0.4%, and its atoms are displaced by up to 0.04 Å.", "The measured magnetic order is antiferromagnetic, up-up-down-down along the Co–Mn chains, by neutron diffraction (quoted by Wu et al., arXiv:0806.1607, 2008).", "A real order can be non-collinear, or repeat over a longer distance than any of the few arrangements that are calculated.", "Measured on Ca3CoMnO6 (R-3c): band gap 1.73 eV (film, UV-visible absorption).", "Measured on Ca3MnCoO6 (R-3c): volume 11.58 Å³/atom (diffraction)."], "notes_on_the_results": {"notes": ["A learned potential took the relaxation's first steps, and DFT finished it. Its relaxation looked for no distortion of lower symmetry, except any that an order of spins or orbitals brings. A separate calculation of its harmonic phonons, in the same method, gave an imaginary mode. That may mean that the crystal would distort at 0 K, but in a metal or a magnet it can also be only an error of that calculation. These values are for the structure as given.", "The crystal's relaxation began in space group R-3c with 22 atoms in the primitive cell, and didn't keep that symmetry.", "Through its 8 O, each Ca shares faces with 4 Ca and 2 Mn, edges with 4 Ca and 3 Co, and corners with 4 Ca, 2 Co and 2 Mn. Through its 6 O, Co shares faces with 2 Mn, edges with 9 Ca, and corners with 6 Ca. Through its 6 O, Mn shares faces with 6 Ca and 2 Co, and corners with 6 Ca.", "The CoO in the mixture lies 4 meV per atom below its usual form, which is in space group Fm-3m (COD 1533087).", "Another structure of this formula, a measured one (COD 1527049) in space group R-3c, is level with the crystal, and has nearly the same volume.", "Occupations of the d shells' natural orbitals, out of 1 for each spin, with U = 2.3 eV on Co and 1.7 eV on Mn: Co, majority 1.00 × 4, 0.98 and minority 0.99 × 2, 0.14, 0.13, 0.06; Mn, majority 1.00, 0.99 × 2, 0.49 × 2 and minority 0.33 × 2, 0.15, 0.14, 0.13.", "The electrons with a U may settle in several states, and this is the lowest that a search found in this cell. The orbitals with a U have less symmetry than the starting structure, and the atoms were free to follow.", "The band gap is indirect, from the zone-boundary point k = (0, 1, 0) to Γ. Both edges of the gap belong to the spin of the negative moments. The least direct gap within one spin lies at the zone-boundary point k = (0, 1, 0). Here k is in the reciprocal axes of the conventional cell."]}, "run_times": {"relaxation_and_ground_state": ["The learned potential PET-OMat, first guess at the structure, which DFT may not use (22 atoms): 10 s on 4 vCPUs (AMD EPYC).", "r²SCAN+U single point, 3 runs (22 atoms, 54 k-points, spin-polarised): 34 s to 2.1 min each on 4 vCPUs (AMD EPYC), summing to 4.7 min.", "r²SCAN+U single point (22 atoms, 54 k-points, spin-polarised): 3.3 min on 16 vCPUs (AMD EPYC).", "r²SCAN+U search for the lowest filling of the orbitals, 3 runs (22 atoms, spin-polarised, light settings): from 11 s (12 k-points) to 9.8 min (3×3×3 k-mesh) on 4 vCPUs (AMD EPYC), summing to 11 min.", "r²SCAN+U single point, 11 runs (22 atoms): from 10 s (24 k-points, spin-polarised, light settings) to 9.3 min (54 k-points, spin-polarised) on 4 vCPUs (AMD EPYC), summing to 12 min.", "r²SCAN+U single point, 9 runs (spin-polarised, light settings): from 6 s (22 atoms, 48 k-points) to 26 s (44 atoms, 24 k-points) on 16 vCPUs (AMD EPYC), summing to 2.1 min.", "r²SCAN+U single point, with its SCF unconverged (22 atoms, 54 k-points, spin-polarised): 10 min on 4 vCPUs (AMD EPYC).", "r²SCAN+U relaxation, 11 runs (spin-polarised): from 15 s (22 atoms, 36 k-points, 5 steps) to 1.8 min (22 atoms, 36 k-points, 12 steps) on 16 vCPUs (AMD EPYC), summing to 6.7 min.", "r²SCAN+U single point with band energies, 2 runs (22 atoms, 144 k-points, spin-polarised): 19 s (bands at 10 k-points) and 31 s (bands at 99 k-points) on 16 vCPUs (AMD EPYC).", "Together these used 6.0 vCPU-hours."]}}